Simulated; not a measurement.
{"formula": "GdRhSi", "space_group": "Pnma", "property": "surface energy and work function", "of": {"face": "(1 0 0)", "termination": "half a plane of Gd, with half a plane of Gd at 0.09 Å and Rh at 1.09 Å beneath it as cut"}, "method": {"name": "r²SCAN on a slab", "program": "dft", "known_error": "In our r²SCAN tests on four faces of Fe and Ni, work functions were 0.25 to 1.0 eV too low, and Fe's mean surface energy matched measurement; other magnets' are untested."}, "notes": ["The slab was started in the crystal's magnetic order, and no other was tried at the face.", "The surface stress is rough: in our test on one face of a metal, it went from 0.8 to 1.9 N/m with the mesh and the thickness.", "The moments are sizes, for each element's outermost atoms, however deep those lie. Each is within a sphere whose radius is about 0.4 of its atom's shortest bond, so a change in that bond at the face changes the value by that alone.", "The cut isn't flat, but goes round some atoms.", "The cut breaks 19.3 Gd–Rh (2.96 to 3.41 Å), 19.3 Gd–Si (3.00 to 3.34 Å), 12.9 Gd–Gd (3.42 to 3.65 Å) and 6.4 Rh–Si (2.45 Å) bonds per nm², for the two new faces together.", "The slab is bare and stoichiometric. A learned potential (PET-OMat, with Tb for Gd) chose its cut and starting positions, from which r²SCAN relaxed it. A reconstruction may have been missed, and no other thickness was tried.", "The remaining notes are on the crystal's structure and ground state.", "r²SCAN can choose the wrong magnetic order in a metal."], "caution": "The crystal's structure or ground state is in some doubt; see the notes after the results.", "values": {"surface_energy_J_per_m2": 1.63, "work_function_eV": 2.39, "tensile_surface_stress_averaged_over_directions_N_per_m": 1.6, "outer_atoms_move_out_from_slab_middle_A": {"Gd": -0.26}, "moment_within_spheres_of_topmost_atoms_μB": {"Gd": 7.12}, "their_moment_within_spheres_in_the_crystal_μB": {"Gd": 7.1}}, "structure": {"cell": {"a": 7.032, "b": 4.288, "c": 7.253}, "sites": [["Gd", "4c", 0.0066, 0.25, 0.1841], ["Rh", "4c", 0.3519, 0.25, 0.9293], ["Si", "4c", 0.1988, 0.25, 0.6048]], "relaxed_in": "r²SCAN", "starting_structure": "a calculated one from the Open Quantum Materials Database", "slab": {"atoms": 48, "thickness_A": 14.1, "surface_cell": {"a": 4.29, "b": 14.51, "gamma": 90.0}}}, "ground_state": {"method": "r²SCAN", "program": "dft", "energy_above_hull_meV_per_atom": 16, "magnetic_order": "antiferromagnetic", "kind_of_order_is_decided_in_this_method": false}, "notes_on_the_results": {"notes": ["The remaining notes are on the crystal's structure and ground state.", "Another structure of this formula, one built by analogy with a form of GdCoSi, in space group P4/nmm, lies 7 meV per atom below the crystal.", "The magnetic order is undecided, since the lowest states are too close to rank with confidence."]}, "run_times": {"this_property": ["The learned potential PET-OMat, first guess at the structure, which DFT may not use (24 atoms): 8 s on 4 vCPUs (Intel Xeon).", "The learned potential PET-OMat, screening and relaxations of candidate slabs, 4 runs: from 14 s (at most 107 atoms) to 4.4 min (at most 96 atoms, 12 faces) on 16 vCPUs (AMD EPYC), summing to 8.6 min.", "r²SCAN relaxation in a fixed cell, 4 runs (48 atoms, spin-polarised, cell with vacuum): from 2.0 min to 4.4 min (both of those: 27 k-points, 6 steps) on 16 vCPUs (AMD EPYC), summing to 13 min.", "r²SCAN single point, 7 runs (spin-polarised): from 2.3 min (24 atoms, 468 k-points) to 5.1 min (48 atoms, 52 k-points, cell with vacuum) on 16 vCPUs (AMD EPYC), summing to 22 min.", "Together these used 12 vCPU-hours.", "These runs were for 4 cuts of its faces together."]}}